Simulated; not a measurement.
{"formula": "Ba3Au2Sn7", "space_group": "Cmmm", "property": "orbital make-up of the electronic states", "method": {"name": "r²SCAN, with Löwdin's projections of the states", "program": "our DFT code", "known_error": "In our tests on 61 crystals, our DFT code and VASP agreed within 0.05 eV on a centre and 1 point on a share nine times in ten, but another choice of orbitals often changes a share by 10 to 60% of itself, and typically moves a centre by 0.1 eV, or by 0.3 for an early metal's d and 0.7 for a metal's p."}, "notes": ["Our DFT code projects the states on free atoms' orbitals, made orthogonal by Löwdin's method, and our own script averages over energy, so counts and shares are approximate.", "A shell's centre is the mean energy of the middle 80% of its filled states, over all its element's atoms, and its marks are the means around their 10% and 90% points. Its count includes its share of the bonds, so a formally empty shell has one too.", "Energies are from the Fermi level, and states are counted down to −12 eV, or −17 for Ba 5p, Sn 5s and Sn 5p. A shell may have gaps between its marks, so its centre is a mean and needn't be a level. Weight in a distant band can pull a mark far out, and the centre too.", "Densities of states are of both spins, and are converged to about 5%, except beside narrow peaks and in dips. Those at the Fermi level are averaged over about 0.1 eV, so beside a steep edge they take in its tail.", "The rest of the states lies in shells that aren't named, such as most elements' outer s, or in no orbital, as between the atoms. Most metals' empty p shells aren't projected on, so their neighbours' counts and shares take in part of that weight.", "The empty d shell of Ba is projected on for the shares, and not for the counts.", "The d shell of Ba is wide enough to take in part of the neighbours' states, so its weight at the Fermi level can be too high.", "These states are calculated without spin–orbit coupling, which would split Au 5d, Ba 5p and Sn 5p."], "structure": {"cell": {"a": 4.879, "b": 29.611, "c": 4.977}, "sites": [["Ba", "2a", 0, 0, 0], ["Ba", "4j", 0, 0.3195, 0.5], ["Au", "4i", 0, 0.1313, 0], ["Sn", "2c", 0.5, 0, 0.5], ["Sn", "4i", 0, 0.2233, 0], ["Sn", "4i", 0, 0.4155, 0], ["Sn", "4j", 0, 0.0841, 0.5]], "relaxed_in": "r²SCAN", "starting_structure": "a calculated one from the Alexandria database"}, "values": {"filled_shells": {"Ba 5p": {"electrons_per_atom": 6.0, "centre_eV": -13.75, "lower_mark_eV": -13.9, "upper_mark_eV": -13.0}, "Au 5d": {"electrons_per_atom": 9.6, "centre_eV": -4.97, "lower_mark_eV": -6.0, "upper_mark_eV": -3.8}, "Sn 5s": {"electrons_per_atom": 1.7, "centre_eV": -7.0, "lower_mark_eV": -9.1, "upper_mark_eV": -2.6}, "Sn 5p": {"electrons_per_atom": 2.9, "centre_eV": -2.4, "lower_mark_eV": -6.9, "upper_mark_eV": -0.5}}, "states_at_the_fermi_level_per_eV_per_atom": 0.42, "mean_states_per_eV_per_atom_in_ranges_from_the_fermi_level": {"−1.5 to 0 eV": 0.55, "−0.3 to 0 eV": 0.48, "0 to 0.3 eV": 0.37, "0 to 1.5 eV": 0.4}, "shares_at_the_fermi_level_percent": {"Sn 5p": 58, "Ba 5d": 24, "Sn 5s": 9, "Au 5d": 4, "the rest": 5}, "states_at_the_fermi_level_per_eV_per_atom_of_its_element": {"Ba 5d": 0.4, "Au 5d": 0.096, "Sn 5s": 0.063, "Sn 5p": 0.42}}, "ground_state": {"method": "r²SCAN", "program": "our DFT code", "energy_above_hull_meV_per_atom": 83, "magnetic_order": "none"}, "notes_on_the_results": {"notes": ["Within 1.5 eV of the Fermi level the density of states, per eV and atom and averaged over about 0.1 eV, is highest (0.70) at −1.15 eV. It stays above half of that from −2.63 to +0.23 eV, which reaches beyond those 1.5 eV. Within 1.5 eV of the Fermi level it is lowest (0.22) at +0.35 eV."]}, "run_times": {"this_property": ["Our DFT code, r²SCAN single point with density of states, 2 runs (12 atoms, 448 k-points, 2,548-point k-mesh for the density of states): 2.3 to 2.6 min each on 16 vCPUs (Intel Xeon).", "Of these, the runs added for the analysis of the shells (methods run: r²SCAN) used 41 vCPU-minutes.", "Of these, the runs added for the analysis of the Fermi level (methods run: r²SCAN) used 37 vCPU-minutes.", "A calculation may also rest on runs that weren't added for it."]}}